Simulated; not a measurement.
{"formula": "Ba2Ir3PdSn4", "space_group": "P-4m2", "property": "orbital make-up of the electronic states", "method": {"name": "r²SCAN, with Löwdin's projections of the states", "program": "our DFT code", "known_error": "In our tests on 61 crystals, our DFT code and VASP agreed within 0.05 eV on a centre and 1 point on a share nine times in ten, but another choice of orbitals often changes a share by 10 to 60% of itself, and typically moves a centre by 0.1 eV, or by 0.3 for an early metal's d and 0.7 for a metal's p."}, "notes": ["Our DFT code projects the states on free atoms' orbitals, made orthogonal by Löwdin's method, and our own script averages over energy, so counts and shares are approximate.", "A shell's centre is the mean energy of the middle 80% of its filled states, over all its element's atoms, and its marks are the means around their 10% and 90% points. Its count includes its share of the bonds, so a formally empty shell has one too.", "Energies are from the Fermi level, and states are counted down to −12 eV, or −17 for Ba 5p, Sn 5s and Sn 5p. A shell may have gaps between its marks, so its centre is a mean and needn't be a level. Weight in a distant band can pull a mark far out, and the centre too.", "Densities of states are of both spins, and are converged to about 5%, except beside narrow peaks and in dips. Those at the Fermi level are averaged over about 0.1 eV, so beside a steep edge they take in its tail.", "The rest of the states lies in shells that aren't named, such as most elements' outer s, or in no orbital, as between the atoms. Most metals' empty p shells aren't projected on, so their neighbours' counts and shares take in part of that weight.", "The empty d shell of Ba is projected on for the shares, and not for the counts.", "The d shell of Ba is wide enough to take in part of the neighbours' states, so its weight at the Fermi level can be too high.", "These states are calculated without spin–orbit coupling, which would split Ba 5p, Ir 5d and Sn 5p."], "structure": {"cell": {"a": 4.724, "c": 10.596}, "sites": [["Ba", "2g", 0, 0.5, 0.2448], ["Ir", "1a", 0, 0, 0], ["Ir", "2g", 0, 0.5, 0.6258], ["Pd", "1b", 0.5, 0.5, 0], ["Sn", "1c", 0.5, 0.5, 0.5], ["Sn", "1d", 0, 0, 0.5], ["Sn", "2g", 0, 0.5, 0.8784]], "relaxed_in": "r²SCAN", "starting_structure": "a calculated one from the Alexandria database"}, "values": {"filled_shells": {"Ba 5p": {"electrons_per_atom": 6.0, "centre_eV": -13.28, "lower_mark_eV": -13.4, "upper_mark_eV": -12.2}, "Ir 5d": {"electrons_per_atom": 8.3, "centre_eV": -2.28, "lower_mark_eV": -4.0, "upper_mark_eV": -1.0}, "Pd 4d": {"electrons_per_atom": 9.4, "centre_eV": -3.24, "lower_mark_eV": -4.4, "upper_mark_eV": -2.0}, "Sn 5s": {"electrons_per_atom": 1.5, "centre_eV": -7.69, "lower_mark_eV": -9.2, "upper_mark_eV": -2.9}, "Sn 5p": {"electrons_per_atom": 2.8, "centre_eV": -3.14, "lower_mark_eV": -6.3, "upper_mark_eV": -0.5}}, "states_at_the_fermi_level_per_eV_per_atom": 0.67, "mean_states_per_eV_per_atom_in_ranges_from_the_fermi_level": {"−1.5 to 0 eV": 0.6, "−0.3 to 0 eV": 0.65, "0 to 0.3 eV": 0.64, "0 to 1.5 eV": 0.5}, "shares_at_the_fermi_level_percent": {"Ir 5d": 34, "Sn 5p": 33, "Ba 5d": 17, "Pd 4d": 4, "Sn 5s": 4, "the rest": 8}, "states_at_the_fermi_level_per_eV_per_atom_of_its_element": {"Ba 5d": 0.58, "Ir 5d": 0.75, "Pd 4d": 0.3, "Sn 5s": 0.062, "Sn 5p": 0.55}}, "ground_state": {"method": "r²SCAN", "program": "our DFT code", "energy_above_hull_meV_per_atom": 20, "magnetic_order": "none"}, "notes_on_the_results": {"notes": ["Within 1.5 eV of the Fermi level the density of states, per eV and atom and averaged over about 0.1 eV, is highest (0.84) at −1.45 eV. Within 1.5 eV of the Fermi level it is lowest (0.36) at the upper end of that range."]}, "run_times": {"this_property": ["Our DFT code, r²SCAN single point with density of states, 2 runs (10 atoms, 256 k-points, 1,372-point k-mesh for the density of states): 39 to 44 s each on 16 vCPUs (AMD EPYC).", "Of these, the runs added for the analysis of the shells (methods run: r²SCAN) used 10 vCPU-minutes.", "Of these, the runs added for the analysis of the Fermi level (methods run: r²SCAN) used 12 vCPU-minutes.", "A calculation may also rest on runs that weren't added for it."]}}